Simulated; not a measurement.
{"guest": "Zn", "face": "Ti₅Si₃(0001)", "about": "Zn in place of Si, from the face inwards. That bears on whether it gathers at the face of a growing film of Ti5Si3, or is buried in it. The face was cut from the crystal with a = 7.44, c = 5.10 Å, with Si and Ti outermost. In r²SCAN+rVV10 a thinner clean slab has a lower magnetic state, which isn't used.", "method": "Plane-wave PAW DFT in VASP 6.6.1, with its usual datasets at 450 eV. rev-vdW-DF2 made the structures, from the proposals of the learned potential PET-MAD. RPBE, BEEF-vdW and r²SCAN+rVV10 are single points on those, with all lengths scaled to each one's own lattice. The face is an ideal one, in a small cell with no other defect, and energies are electronic unless they say otherwise. The slab is Ti28Si18, 12.8 Å thick with its lowest 16 atoms held, in a cell of 0.48 nm² by 26.3 Å. Its k-mesh is 3×3 for structures and 5×5 for energies, which are extrapolated from a Gaussian smearing of 0.2 eV, and have a dipole correction. The slab's runs have no spin, and each state was tested for a magnet from one start in rev-vdW-DF2. Against rev-vdW-DF2's, lengths are +1.1% in RPBE, +0.2% in BEEF-vdW, +0.0% in r²SCAN+rVV10. The guest is counted from solid Zn, and the atom that it replaces from solid Si, which needn't be in equilibrium with this compound.", "search": "One Si atom was replaced in each of 3 of its planes. At each site, PET-MAD relaxed 32 starts up to 1.5 Å off the site, and DFT the lowest one or two that stayed within 2.4 Å of it and left the other atoms on theirs. Any structure in which whole planes of the film had slid was set aside, even if lower, since these values are for the unfaulted film. The guest may be lower between the atoms, on top of the face, or where a neighbour has filled the site, none of which is sought here, and nor is any barrier.", "known_errors": ["Our check against measurements, mostly quoted ones, had only lone atoms in pure metals, with no halogen and only two on a lattice site. It added the interstitials' zero-point energies. For the deepest H's energy against the enthalpy of solution in the bulk, in 14 cases (H), rev-vdW-DF2 was off by a mean 0.11 eV (24% of their mean size), and by 21% in the changes between them, which met our mark. The first figure is 42% in RPBE, 52% in BEEF-vdW and 23% in r²SCAN+rVV10. For the face's state against the deepest, beside the enthalpy of segregation, in 15 cases (C, S, Si and H), rev-vdW-DF2 was off by a mean 0.29 eV (23% of their mean size), and by 56% in the changes between them, which missed our mark. The first figure is 25% in RPBE, 25% in BEEF-vdW and 30% in r²SCAN+rVV10. Those on a lattice site were off by 0.70 eV (50%) and 0.75 eV (79%), against measurements that we had marked beforehand as weak.", "In random samples, the differences between a case's states and tops moved by a mean 0.01 eV (1% of their mean size) and at most 0.10 eV, in 174 cases, with two more k-points each way in rev-vdW-DF2. Lone atoms' formation energies then moved by a mean 0.01 eV (1% of their mean size) and at most 0.14 eV, in 171 cases. The Bader charges' grid wasn't tested.", "Our DFT code, a second code with its own datasets, differed on the energies between states and tops by a mean 0.02 eV (1% of their mean size) and at most 0.14 eV, in 122 cases, and in r²SCAN+rVV10 by a mean 0.02 eV (1% of their mean size) and at most 0.15 eV, in 122 cases. It didn't repeat the formation energies.", "On lattice sites, a larger slab moved those differences in rev-vdW-DF2 by a mean 0.11 eV (13% of their mean size) and at most 0.53 eV, in 18 cases, and the formation energies by a mean 0.09 eV (5% of their mean size) and at most 0.59 eV, in 20 cases.", "Between the atoms, a larger slab moved those differences in rev-vdW-DF2 by a mean 0.08 eV (4% of their mean size) and at most 0.37 eV, in 9 cases, and the formation energies by a mean 0.05 eV (4% of their mean size) and at most 0.20 eV, in 9 cases.", "With three times the starts, on the same potential, 1 of 119 states and 1 of 15 tops were new or over 0.05 eV lower."], "sites": [{"site_under_the_outermost_atoms_Å": 0.0, "the_guest_lies": "in the site", "formation_energy_eV": {"rev-vdW-DF2": 1.5, "RPBE": 1.51, "BEEF-vdW": 1.41, "r²SCAN+rVV10": 1.77, "range": "0.36 eV, 23% of their mean size", "signs": "agree"}, "energy_over_that_at_5.1_Å_eV": {"rev-vdW-DF2": -0.3, "RPBE": -0.27, "BEEF-vdW": -0.46, "r²SCAN+rVV10": -0.04, "range": "0.42 eV, 157% of their mean size", "signs": "agree"}, "in_rev-vdW-DF2": {"move_off_the_site_Å": 0.58, "height_over_the_clean_face's_outermost_atoms_Å": 0.55, "nearest_neighbours_Å": {"Ti": [2.66, 2.66, 2.78, 2.78, 2.95]}, "bader_charge_e": -0.64, "largest_move_of_a_film_atom_Å": 0.36, "it_and_its_neighbours_Å": "Zn 0.00 0.00 0.55; Ti -1.39 -1.53 -1.12; Ti 2.02 0.44 -1.12; Ti 0.25 2.67 -0.18; Ti -2.44 1.11 -0.18; Ti 1.41 -2.45 -0.29"}}, {"site_under_the_outermost_atoms_Å": 2.6, "the_guest_lies": "in the site", "formation_energy_eV": {"rev-vdW-DF2": 1.69, "RPBE": 1.68, "BEEF-vdW": 1.76, "r²SCAN+rVV10": 1.69, "range": "0.08 eV, 5% of their mean size", "signs": "agree"}, "energy_over_that_at_5.1_Å_eV": {"rev-vdW-DF2": -0.1, "RPBE": -0.1, "BEEF-vdW": -0.11, "r²SCAN+rVV10": -0.13, "range": "0.03 eV, 27% of their mean size", "signs": "agree"}, "in_rev-vdW-DF2": {"move_off_the_site_Å": 0.03, "height_over_the_clean_face's_outermost_atoms_Å": -2.57, "nearest_neighbours_Å": {"Ti": [2.61, 2.62, 2.62, 2.62, 2.62, 2.69, 2.76, 2.76, 2.84], "Si": [2.96, 2.98]}, "bader_charge_e": -1.24, "largest_move_of_a_film_atom_Å": 0.07, "it_and_its_neighbours_Å": "Zn 0.00 0.00 -2.57; Ti -1.07 0.00 -0.18; Ti -2.08 1.59 -2.57; Ti -2.08 -1.59 -2.57; Ti 0.75 -2.16 -3.85; Ti 0.75 2.16 -3.85; Ti 2.69 0.00 -2.60; Ti 0.77 -2.20 -1.09; Ti 0.77 2.20 -1.09; Ti -1.14 0.00 -5.17; Si 1.54 0.00 -5.10; Si 1.60 0.00 -0.05"}}, {"site_under_the_outermost_atoms_Å": 5.1, "the_guest_lies": "in the site", "formation_energy_eV": {"rev-vdW-DF2": 1.79, "RPBE": 1.78, "BEEF-vdW": 1.87, "r²SCAN+rVV10": 1.81, "range": "0.09 eV, 5% of their mean size", "signs": "agree"}, "in_rev-vdW-DF2": {"move_off_the_site_Å": 0.03, "height_over_the_clean_face's_outermost_atoms_Å": -5.1, "nearest_neighbours_Å": {"Ti": [2.59, 2.59, 2.64, 2.64, 2.65, 2.65, 2.71, 2.81, 2.82], "Si": [2.94, 3.0]}, "bader_charge_e": -1.25, "largest_move_of_a_film_atom_Å": 0.07, "it_and_its_neighbours_Å": "Zn 0.00 0.00 -5.10; Ti 0.38 2.56 -5.11; Ti -2.41 0.96 -5.11; Ti 2.28 0.40 -3.83; Ti -1.49 -1.78 -3.83; Ti -1.48 -1.77 -6.41; Ti 2.27 0.39 -6.41; Ti 1.36 -2.35 -5.12; Ti -0.56 0.97 -2.52; Ti -0.55 0.96 -7.70; Si 0.78 -1.36 -2.61; Si 0.79 -1.37 -7.65"}}], "run_times": ["rev-vdW-DF2 single points on a crystal at several volumes in VASP, 3 runs (2 to 16 atoms): 395 to 1,258 s each on 16 vCPUs (AMD EPYC, Intel Xeon).", "RPBE single points on a crystal at several volumes in VASP, 3 runs (2 to 16 atoms): 23 to 595 s each on 16 vCPUs (AMD EPYC).", "BEEF-vdW single points on a crystal at several volumes in VASP, 3 runs (2 to 16 atoms): 263 to 1,285 s each on 16 vCPUs (AMD EPYC, Intel Xeon).", "r²SCAN+rVV10 single points on a crystal at several volumes in VASP, 3 runs (2 to 16 atoms): 166 to 1,272 s each on 16 vCPUs (AMD EPYC, Intel Xeon).", "a search with the learned potential PET-MAD, 4 runs (46 atoms): 36 to 53 s each on 16 vCPUs (AMD EPYC).", "rev-vdW-DF2 relaxation of a slab in VASP, with the learned potential PET-MAD choosing the steps, 5 runs (46 atoms): 838 to 2,440 s each on 16 vCPUs (AMD EPYC, Intel Xeon).", "rev-vdW-DF2 single point on a slab in VASP, with Bader's charges by critic2, 8 runs (46 atoms): 1,136 to 5,723 s each on 16 vCPUs (AMD EPYC, Intel Xeon).", "RPBE, BEEF-vdW and r²SCAN+rVV10 single points on a slab in VASP, 4 runs (46 atoms): 3,146 to 20,055 s each on 16 vCPUs (AMD EPYC, Intel Xeon).", "rev-vdW-DF2 test for spin in VASP, 4 runs (46 atoms): 6,282 to 9,474 s each on 16 vCPUs (AMD EPYC, Intel Xeon)."]}